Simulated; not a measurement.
{"formula": "Y2In5Ge", "space_group": "Pmmm", "property": "Bader charges", "method": {"name": "r²SCAN, with Bader's analysis of the density", "program": "our DFT code", "known_error": "In our tests on over 100 crystals, our DFT code's and VASP's mean charges of an element differed by 0.01 e in the median, and by about 0.3 e at most, in perchlorates, where our DFT code's match a calculation with all the electrons."}, "notes": ["Sites are numbered by element in the order of the structure's list, and are given only where an element's atoms differ by 0.05 e or more.", "A Bader charge is not an oxidation state: in a salt it's usually smaller, and in an alloy it also counts how the atoms share the space.", "Our own script averages the atoms' charges, and gives any maximum of the density on a bond between two like atoms of a non-metal or metalloid to those atoms.", "Electrons between the atoms, as in an electride, count as an atom's unless the density has a maximum there."], "structure": {"cell": {"a": 4.449, "b": 4.768, "c": 8.985}, "sites": [["Y", "2q", 0, 0, 0.2651], ["In", "1b", 0.5, 0, 0], ["In", "1e", 0, 0.5, 0], ["In", "1g", 0, 0.5, 0.5], ["In", "2t", 0.5, 0.5, 0.2541], ["Ge", "1d", 0.5, 0, 0.5]], "relaxed_in": "r²SCAN", "starting_structure": "a calculated one, made by putting other elements into a structure from the Materials Project or the Crystallography Open Database and relaxing it with the learned potential PET-OMat"}, "values": {"mean_charges_e": {"Y": 1.5, "In": -0.41, "Ge": -0.93}, "charges_of_unlike_sites_e": {"In1": -0.51, "In2": -0.39, "In3": -0.37, "In4": -0.4}, "mean_basin_volumes_Å3": {"Y": 16.9, "In": 26.2, "Ge": 25.7}}, "ground_state": {"method": "r²SCAN", "program": "our DFT code", "energy_above_hull_meV_per_atom": 29, "magnetic_order": "none"}, "run_times": {"this_property": ["Our DFT code, r²SCAN single point with Bader charges (8 atoms, 448 k-points): 26 s on 4 vCPUs (AMD EPYC)."]}}